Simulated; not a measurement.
{"formula": "CsTlRhCl6", "space_group": "P312", "property": "band gap", "method": {"name": "HSE06, without phonons or spin–orbit coupling", "program": "dft", "known_error": "We have no test on such magnets, and in our tests on 44 magnetic insulators of 3d metals HSE06 missed the measured gap by 0.7 eV on average."}, "notes": ["Whether the gap is direct is judged in the zone of the magnetic cell, which is twice as large as the crystal's primitive cell and folds its bands.", "In our tests on eight semiconductors of Ru or Ir, HSE06's gaps were 0.3 eV wider than measured on average, and r²SCAN's were the nearer in six.", "Spin–orbit coupling, which is left out, may narrow or close this gap.", "In our tests on 202 insulators with thallium, it took 0.15 eV off the gap in the median, and up to 1.0.", "The remaining notes are on the crystal's structure and ground state.", "r²SCAN+rVV10 can choose the wrong magnetic order, or give one to a crystal that really has none."], "caution": "The crystal's structure or ground state is in some doubt; see the notes after the results.", "structure": {"cell": {"a": 6.877, "c": 7.343}, "sites": [["Cs", "1a", 0, 0, 0], ["Tl", "1d", "1/3", "2/3", 0.5], ["Rh", "1f", "2/3", "1/3", 0.5], ["Cl", "6l", 0.3918, 0.0575, 0.6872]], "relaxed_in": "r²SCAN+rVV10", "starting_structure": "a calculated one from the Alexandria database"}, "values": {"band_gap_eV": 0.84, "gap_type": "indirect", "least_direct_gap_eV": 0.92, "band_gap_with_spin_orbit_eV": null, "sizes_of_the_largest_moments_within_atomic_spheres_μB": {"Tl": 0.27}}, "ground_state": {"method": "r²SCAN+rVV10", "program": "dft", "energy_above_hull_meV_per_atom": 120, "band_gap_eV": 0.32, "band_gap_with_spin_orbit_eV": 0.31, "magnetic_order": "antiferromagnetic", "kind_of_order_is_decided_in_this_method": false}, "notes_on_the_results": {"notes": ["HSE06 with spin–orbit coupling isn't set up here for magnets. The change that the coupling makes in r²SCAN+rVV10 would leave a gap of 0.82 eV, but what it does to this partly filled shell there needn't hold in HSE06.", "The remaining notes are on the crystal's structure and ground state.", "The magnetic order is undecided, since the lowest states are too close to rank with confidence.", "The gap depends on the order: in r²SCAN+rVV10 and on the same k-points, another state, with a net moment of 1.0 μB per formula unit, has a gap that is 0.10 eV narrower."]}, "run_times": {"this_property": ["HSE06 single point with band energies (18 atoms, 12 k-points, bands at 4 k-points, spin-polarised): 3.1 min on 16 vCPUs (Intel Xeon).", "PBEsol+U single point (18 atoms, 9 k-points, spin-polarised): 12 s on 4 vCPUs (Intel Xeon).", "HSE06 single point (18 atoms, 12 k-points, spin-polarised): 1.9 min on 16 vCPUs (Intel Xeon).", "Together these used 81 vCPU-minutes."]}}